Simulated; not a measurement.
{"formula": "K2GeF4", "space_group": "Cmcm", "property": "effective masses", "method": {"name": "r²SCAN without spin–orbit coupling or phonons, as the bare bands' conductivity masses, averaged over each edge's carriers at 300 K", "program": "The DFT code and BoltzTraP2 26.3.1", "known_error": "In our tests against HSE06 with spin–orbit coupling, r²SCAN's mean masses were 8% off for the electrons of 12 semiconductors and 13% off for the holes of nine, which were mostly too light."}, "notes": ["A carrier's mass is the harmonic mean over directions.", "The distance to the next band is the least at one k-point, among the states within 0.1 eV of the edge.", "Coordinates of k are in the reciprocal axes of the conventional cell.", "The remaining notes are on the crystal's structure and ground state.", "The gap of a halide in r²SCAN is typically 25 to 35% too narrow, by our tests."], "values": {"electron_mass_mₑ": 0.92, "electron_masses_by_direction_mₑ": {"along c": 0.34, "along b": 6.0, "along a": 8.6}, "electron_density_of_states_mass_mₑ": 2.1, "effective_density_of_conduction_states_at_300_K_per_cm3": 7.7e+19, "conduction_bottom_at": "zone-boundary point k = (0, 1, 0)", "distance_to_the_next_conduction_band_eV": 1.34, "hole_mass_mₑ": 1.2, "hole_masses_by_direction_mₑ": {"along c": 0.46, "along b": 4.0, "along a": 7.5}, "hole_density_of_states_mass_mₑ": 2.1, "effective_density_of_valence_states_at_300_K_per_cm3": 7.6e+19, "valence_top_at": "Γ", "distance_to_the_next_valence_band_eV": 1.7}, "structure": {"cell": {"a": 8.746, "b": 10.857, "c": 5.519}, "sites": [["K", "8g", 0.2396, 0.1469, 0.25], ["Ge", "4c", 0, 0.4116, 0.25], ["F", "8f", 0, 0.2874, 0.0194], ["F", "8g", 0.2342, 0.3916, 0.25]], "relaxed_in": "r²SCAN", "starting_structure": "a calculated one from the Alexandria database"}, "ground_state": {"method": "r²SCAN", "program": "dft", "energy_above_hull_meV_per_atom": 82, "magnetic_order": "none"}, "notes_on_the_results": {"notes": ["The remaining notes are on the crystal's structure and ground state.", "The crystal's relaxation began in space group P2_1/m with 14 atoms in the primitive cell, and ended within 0.03 Å of the higher symmetry of space group Cmcm."]}, "run_times": {"this_property": ["r²SCAN single point with band energies, 5 runs (14 atoms, 36 k-points): from 5 s (bands at 218 k-points) to 14 s (bands at 320 k-points) on 16 vCPUs, summing to 49 s.", "BoltzTraP2, band interpolation and Boltzmann transport (14 atoms, 2 bands, 497 irreducible k-points): 3 s on 4 vCPUs (AMD EPYC).", "Together these used 13 vCPU-minutes."]}}